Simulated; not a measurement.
{"formula": "TiO", "space_group": "C2/m", "property": "Bader charges", "method": {"name": "r²SCAN+U (U = 1.4 eV on Ti), with Bader's analysis of the density", "program": "our DFT code", "known_error": "In our tests on over 100 crystals, our DFT code's and VASP's mean charges of an element differed by 0.01 e in the median, and by about 0.3 e at most, in perchlorates, where our DFT code's match a calculation with all the electrons."}, "notes": ["Sites are numbered by element in the order of the structure's list, and are given only where an element's atoms differ by 0.05 e or more.", "A Bader charge is not an oxidation state: in a salt it's usually smaller, and in an alloy it also counts how the atoms share the space.", "Our own script averages the atoms' charges, and gives any maximum of the density on a bond between two like atoms of a non-metal or metalloid to those atoms.", "The remaining notes are on the crystal's structure and ground state.", "A real form can lie above another if it is made at high pressure or temperature. DFT can also misrank two forms, as r²SCAN puts rutile above anatase, and hcp Co above bcc.", "r²SCAN+U can choose the wrong magnetic order, or give one to a crystal that really has none.", "A U can give moments to a compound with one d electron that really has none, as it does the metal SrVO₃, and VO₂, whose ions really pair."], "caution": "The crystal's structure or ground state is in some doubt; see the notes after the results.", "structure": {"cell": {"a": 9.487, "b": 4.188, "c": 5.884, "beta": 107.88}, "sites": [["Ti", "2a", 0, 0, 0], ["Ti", "4i", 0.3375, 0, 0.6697], ["Ti", "4i", 0.3565, 0, 0.1693], ["O", "2d", 0, 0.5, 0.5], ["O", "4i", 0.1753, 0, 0.3234], ["O", "4i", 0.1778, 0, 0.8497]], "relaxed_in": "r²SCAN+U (U = 1.4 eV on Ti)", "starting_structure": "a measured one from the Crystallography Open Database"}, "values": {"mean_charges_e": {"Ti": 1.42, "O": -1.42}, "charges_of_unlike_sites_e": {"Ti1": 1.12, "Ti2": 1.51, "Ti3": 1.47, "O1": -1.38, "O2": -1.43, "O3": -1.42}, "mean_basin_volumes_Å3": {"Ti": 10.3, "O": 12.0}}, "ground_state": {"method": "r²SCAN+U", "program": "our DFT code", "energy_above_hull_meV_per_atom": 19, "magnetic_order": "antiferromagnetic"}, "notes_on_the_results": {"notes": ["The remaining notes are on the crystal's structure and ground state.", "Another structure of this formula, one from the Materials Project in space group P-62m, lies 6 meV per atom below the crystal.", "The lowest calculated mixture of competing phases rests on the fitted energy of Ti, with which that metal's compounds are usually off by 0.1 eV for each of its atoms, and seldom by over 0.3. Alloys and other metal-rich compounds of Ti are left out in r²SCAN+U, and one of them might lower the mixture."]}, "run_times": {"this_property": ["Our DFT code, r²SCAN+U single point with Bader charges (20 atoms, 480 k-points, spin-polarised): 1.8 min on 16 vCPUs (Intel Xeon)."]}}